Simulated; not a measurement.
{"formula": "V4MnAl", "space_group": "C2/m", "property": "magnetocrystalline anisotropy and orbital moments", "method": {"name": "r²SCAN with spin–orbit coupling, in the projected form, by second variation, summed by tetrahedra, without the spins' canting", "program": "dft", "known_error": "On 20 ferromagnetic metals in our tests, given their measured structures and orders, it had the measured easy direction for 16 and the anisotropy constant within a factor of two for 10, but another order can reverse its sign. r²SCAN has no unique form for spins that can tilt. On 60 random magnets with small cells, in the DFT code but with smearing, older PAW data and coarser k-meshes, the spin–orbit part in its multicollinear form, which we trust less, differed from the projected form's by a median of 21%, and had the other sign for 6."}, "notes": ["The anisotropy is for 0 K, and includes the dipolar energy. We haven't tested the orbital moments against measurements.", "The remaining notes are on the crystal's structure and ground state.", "r²SCAN can give a metal moments that are too large, or that the real one lacks, and can choose the wrong order."], "values": {"anisotropy_constant_MJ_per_m3": 0.049, "anisotropy_energy_meV_per_magnetic_atom": 0.0049, "easy_axis": "[0.21 0 1]", "hard_axis": "[1 0 0.47]", "direction_is_clear_of_the_k_point_error": true, "orbital_moments_μB": {"spins along [0.21 0 1]": {"V1": -0.015, "V2": -0.014, "Mn": 0.011}, "spins along b": {"V1": -0.013, "V2": -0.012, "Mn": 0.013}}}, "structure": {"cell": {"a": 8.988, "b": 4.211, "c": 5.214, "beta": 124.98}, "sites": [["V", "4i", 0.3212, 0, 0.1526], ["V", "4i", 0.3396, 0, 0.658], ["Mn", "2a", 0, 0, 0], ["Al", "2c", 0, 0, 0.5]], "relaxed_in": "r²SCAN", "starting_structure": "a calculated one from the Alexandria database"}, "ground_state": {"method": "r²SCAN", "program": "dft", "energy_above_hull_meV_per_atom": 119, "magnetic_order": "antiferromagnetic"}, "notes_on_the_results": {"notes": ["In the calculated order, spins are opposed in all of the Mn–V1 pairs at 2.52 Å and in all of the V1–V2 pairs at 2.54 Å. An element's sites are numbered as they come in the structure. The real crystal's pattern can be another.", "Spin–orbit coupling is added to the collinear state by second variation. In r²SCAN the spin moments within atomic spheres are V1 ±1.05, V2 ±0.88, Mn ±2.49 μB. The magnetic atoms are taken to be those of V1, V2 and Mn.", "The easiest direction is [0.21 0 1]. Spins along b cost 0.0049 meV per magnetic atom more, and along [1 0 0.47], the hardest, 0.0403. The barrier between the first two is K = 0.049 MJ/m³, to within about 0.004 from the k-points and how they are summed.", "In meV per magnetic atom, the energy along b less that along [0.21 0 1] is made of −0.0044 from spin–orbit coupling in second variation with smearing, +0.0007 from removing the smearing and +0.0086 from the dipolar fields between the atoms (without a sample's shape). Half the change in each element's spin–orbit energy is V −0.0023, Mn −0.0025, Al +0.0002. That splits what two elements cause together equally between them, and would add up to the first part if second order were exact.", "Orbital moments are means over a site's atoms, projected on orthogonalised (Löwdin) atomic orbitals, in second variation, and positive where parallel to the atom's spin.", "The dipolar part is summed over the spin density of the run without spin–orbit coupling. It leaves out each atom's field on itself, taking an atom to be all the points that lie nearest to it. With touching spheres as the atoms, it would be +0.0085 meV per magnetic atom, in place of +0.0086.", "In its projected form, r²SCAN sees the spin density only along the direction that is being tested, so a tilt of the spins away from that direction has no exchange field. Symmetry lets the spins cant when they lie along some of these directions. The projected form leaves out the energy of that canting, which can exceed the whole anisotropy, and reverse its sign.", "The finest k-mesh has 2,304 points. The directions' energies are summed on it by tetrahedra, which have no smearing but converge more slowly with the k-mesh. The density, the spin and orbital moments and the elements' shares have a Gaussian smearing of 0.1 eV. The PAW data and the cutoff, of 528 eV, are the defaults of the DFT code."]}, "run_times": {"this_property": ["r²SCAN single point (12 atoms, 288 k-points, spin-polarised): 21 s on 8 vCPUs (Intel Xeon).", "NumPy and SciPy, dipolar sum over the spin density: 4 s on 8 vCPUs (Intel Xeon).", "r²SCAN single point with force-theorem magnetic anisotropy, continued from the converged state (12 atoms, 288 k-points, 2,304-point k-mesh for the non-self-consistent bands, spin-polarised): 6.4 min on 8 vCPUs (Intel Xeon).", "Together these used 55 vCPU-minutes."]}}